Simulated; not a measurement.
{"series": "X• + HF → X–F + H (X is the site's own atom), at the dangling bond that H116 leaves in a stack of HfO₂/SiO₂ on Si(001), and in stacks of the same bonding, by the channel's share of Ge", "what_changes": "the channel's share of Ge", "about": "These values are gathered from the members' own records, and the series may have further members that aren't given here. A pair of members is compared in the methods that have both. The methods disagree on it if two put it in opposite orders, each by more than any stated margin, and it's otherwise too close to tell if one is within that margin. Signs are counted likewise. A percentage is null where the mean size is within the margin. Agreement between methods doesn't show that they're right.", "quantities": [{"quantity": "the barrier from the start, in eV", "methods_and_checks": ["Plane-wave PAW DFT, with waves that fade out about a cutoff of 510 eV and end at 561, the one k-point (¼, ¼, ¼) and 0.01 eV of Gaussian smearing. A learned potential proposed each route, and r²SCAN and HSE06 each relaxed its ends and its elastic band, unless a member's note says otherwise. The other hybrids are single points on HSE06's path, and the other functionals on r²SCAN's. Each member has its own lowest route, so the partner atoms can differ, as well as what the series changes. A route has a start and an end. Each is this route's own local minimum, with the reactants or the products side by side, and their lowest form can lie well under it. A site alone was relaxed once from the clean stack's structure, with no search for lower forms. Against 10 measured activation energies of H₂'s reaction with dangling bonds and of the H's loss, with zero-point terms, HSE06 was 0.35 eV off on average (16% of their size). That missed our marks, but beat predicting no change between like cases. The others' mean misses were: HISS 0.36 eV (17%), r²SCAN 0.39 eV (18%). At the Si and Ge of a channel, its barriers counted from H₂ in the gas were on average 0.33 eV too low (21%), and its energies to free an H atom 0.48 eV too high (18%). Some of the measured barriers count from H₂ dissolved in the oxide, which could move that first error by 0.1 eV (6%) either way. Those are all in Si, SiGe, SiC or SiO₂, and no other material's, passivant's or step's energy was checked."], "members": [{"member": "0%: a dangling bond on Si, backed by three Si, with Si", "note": "In HSE06 and r²SCAN the H that is given off ends bonded to Si16, and not as a free atom. In r²SCAN another route's start, with the reactants placed otherwise, lies 0.15 eV under this one's, so the barrier from there is that much higher.", "HSE06": 1.37, "HISS": 1.57, "LC-ωPBE": 1.64, "r²SCAN": 1.32, "r²SCAN+rVV10": 1.33, "RPBE": 1.1}, {"member": "25%: a dangling bond on Si, backed by two Ge and one Si, with Si₀.₇₅Ge₀.₂₅", "note": "In HSE06 and r²SCAN the H that is given off ends bonded to Si11, and not as a free atom."}]}, {"quantity": "the reverse barrier, in eV", "methods_and_checks": ["Plane-wave PAW DFT, with waves that fade out about a cutoff of 510 eV and end at 561, the one k-point (¼, ¼, ¼) and 0.01 eV of Gaussian smearing. A learned potential proposed each route, and r²SCAN and HSE06 each relaxed its ends and its elastic band, unless a member's note says otherwise. The other hybrids are single points on HSE06's path, and the other functionals on r²SCAN's. Each member has its own lowest route, so the partner atoms can differ, as well as what the series changes. A route has a start and an end. Each is this route's own local minimum, with the reactants or the products side by side, and their lowest form can lie well under it. A site alone was relaxed once from the clean stack's structure, with no search for lower forms. Against 10 measured activation energies of H₂'s reaction with dangling bonds and of the H's loss, with zero-point terms, HSE06 was 0.35 eV off on average (16% of their size). That missed our marks, but beat predicting no change between like cases. The others' mean misses were: HISS 0.36 eV (17%), r²SCAN 0.39 eV (18%). At the Si and Ge of a channel, its barriers counted from H₂ in the gas were on average 0.33 eV too low (21%), and its energies to free an H atom 0.48 eV too high (18%). Some of the measured barriers count from H₂ dissolved in the oxide, which could move that first error by 0.1 eV (6%) either way. Those are all in Si, SiGe, SiC or SiO₂, and no other material's, passivant's or step's energy was checked."], "members": [{"member": "0%: a dangling bond on Si, backed by three Si, with Si", "note": "In HSE06 and r²SCAN the H that is given off ends bonded to Si16, and not as a free atom. In r²SCAN another route's start, with the reactants placed otherwise, lies 0.15 eV under this one's, so the barrier from there is that much higher.", "HSE06": 1.3, "LC-ωPBE": 1.52, "r²SCAN": 1.36, "r²SCAN+rVV10": 1.36, "RPBE": 1.09}, {"member": "25%: a dangling bond on Si, backed by two Ge and one Si, with Si₀.₇₅Ge₀.₂₅", "note": "In HSE06 and r²SCAN the H that is given off ends bonded to Si11, and not as a free atom.", "HISS": 1.82, "LC-ωPBE": 1.82, "r²SCAN+rVV10": 1.66, "RPBE": 1.54}]}, {"quantity": "the reaction energy, in eV", "methods_and_checks": ["Plane-wave PAW DFT, with waves that fade out about a cutoff of 510 eV and end at 561, the one k-point (¼, ¼, ¼) and 0.01 eV of Gaussian smearing. A learned potential proposed each route, and r²SCAN and HSE06 each relaxed its ends and its elastic band, unless a member's note says otherwise. The other hybrids are single points on HSE06's path, and the other functionals on r²SCAN's. Each member has its own lowest route, so the partner atoms can differ, as well as what the series changes. A route has a start and an end. Each is this route's own local minimum, with the reactants or the products side by side, and their lowest form can lie well under it. A site alone was relaxed once from the clean stack's structure, with no search for lower forms. Against 10 measured activation energies of H₂'s reaction with dangling bonds and of the H's loss, with zero-point terms, HSE06 was 0.35 eV off on average (16% of their size). That missed our marks, but beat predicting no change between like cases. The others' mean misses were: HISS 0.36 eV (17%), r²SCAN 0.39 eV (18%). At the Si and Ge of a channel, its barriers counted from H₂ in the gas were on average 0.33 eV too low (21%), and its energies to free an H atom 0.48 eV too high (18%). Some of the measured barriers count from H₂ dissolved in the oxide, which could move that first error by 0.1 eV (6%) either way. Those are all in Si, SiGe, SiC or SiO₂, and no other material's, passivant's or step's energy was checked."], "members": [{"member": "0%: a dangling bond on Si, backed by three Si, with Si", "note": "In HSE06 and r²SCAN the H that is given off ends bonded to Si16, and not as a free atom. In r²SCAN another route's start, with the reactants placed otherwise, lies 0.15 eV under this one's, so the barrier from there is that much higher.", "HSE06": 0.06, "HISS": 0.08, "LC-ωPBE": 0.13, "r²SCAN": -0.04, "r²SCAN+rVV10": -0.03, "RPBE": 0.01}, {"member": "25%: a dangling bond on Si, backed by two Ge and one Si, with Si₀.₇₅Ge₀.₂₅", "note": "In HSE06 and r²SCAN the H that is given off ends bonded to Si11, and not as a free atom.", "HSE06": 0.02, "HISS": 0.04, "LC-ωPBE": 0.1, "r²SCAN": -0.11, "r²SCAN+rVV10": -0.1, "RPBE": -0.05}], "agreement": {"margin": 0.05, "all methods": {"on_each_member's_sign": {"agree": 0, "disagree": 1, "too_close_to_tell": 1}, "on_each_pair's_order": {"agree": 0, "disagree": 0, "too_close_to_tell": 1}}, "HISS against HSE06": {"on_each_member's_sign": {"agree": 1, "disagree": 0, "too_close_to_tell": 1}, "on_each_pair's_order": {"agree": 0, "disagree": 0, "too_close_to_tell": 1}, "mean_difference": 0.02, "mean_absolute_difference_as_percent_of_the_mean_size": null, "mean_absolute_difference_in_changes_between_members_as_percent_of_their_mean_size": null}, "LC-ωPBE against HSE06": {"on_each_member's_sign": {"agree": 1, "disagree": 0, "too_close_to_tell": 1}, "on_each_pair's_order": {"agree": 0, "disagree": 0, "too_close_to_tell": 1}, "mean_difference": 0.075, "mean_absolute_difference_as_percent_of_the_mean_size": null, "mean_absolute_difference_in_changes_between_members_as_percent_of_their_mean_size": null}, "r²SCAN against HSE06": {"on_each_member's_sign": {"agree": 0, "disagree": 0, "too_close_to_tell": 2}, "on_each_pair's_order": {"agree": 0, "disagree": 0, "too_close_to_tell": 1}, "mean_difference": -0.115, "mean_absolute_difference_as_percent_of_the_mean_size": null, "mean_absolute_difference_in_changes_between_members_as_percent_of_their_mean_size": null}, "r²SCAN+rVV10 against HSE06": {"on_each_member's_sign": {"agree": 0, "disagree": 0, "too_close_to_tell": 2}, "on_each_pair's_order": {"agree": 0, "disagree": 0, "too_close_to_tell": 1}, "mean_difference": -0.105, "mean_absolute_difference_as_percent_of_the_mean_size": null, "mean_absolute_difference_in_changes_between_members_as_percent_of_their_mean_size": null}, "RPBE against HSE06": {"on_each_member's_sign": {"agree": 0, "disagree": 0, "too_close_to_tell": 2}, "on_each_pair's_order": {"agree": 0, "disagree": 0, "too_close_to_tell": 1}, "mean_difference": -0.06, "mean_absolute_difference_as_percent_of_the_mean_size": null, "mean_absolute_difference_in_changes_between_members_as_percent_of_their_mean_size": null}}}, {"quantity": "the top's height over the separated reactants, with the site neutral, any molecule in the gas and any carrier at the band edge of the material that each member names, in eV", "methods_and_checks": ["Plane-wave PAW DFT, with waves that fade out about a cutoff of 510 eV and end at 561, the one k-point (¼, ¼, ¼) and 0.01 eV of Gaussian smearing. A learned potential proposed each route, and r²SCAN and HSE06 each relaxed its ends and its elastic band, unless a member's note says otherwise. The other hybrids are single points on HSE06's path, and the other functionals on r²SCAN's. Each member has its own lowest route, so the partner atoms can differ, as well as what the series changes. A route has a start and an end. Each is this route's own local minimum, with the reactants or the products side by side, and their lowest form can lie well under it. A site alone was relaxed once from the clean stack's structure, with no search for lower forms. Against 10 measured activation energies of H₂'s reaction with dangling bonds and of the H's loss, with zero-point terms, HSE06 was 0.35 eV off on average (16% of their size). That missed our marks, but beat predicting no change between like cases. The others' mean misses were: HISS 0.36 eV (17%), r²SCAN 0.39 eV (18%). At the Si and Ge of a channel, its barriers counted from H₂ in the gas were on average 0.33 eV too low (21%), and its energies to free an H atom 0.48 eV too high (18%). Some of the measured barriers count from H₂ dissolved in the oxide, which could move that first error by 0.1 eV (6%) either way. Those are all in Si, SiGe, SiC or SiO₂, and no other material's, passivant's or step's energy was checked."], "members": [{"member": "0%: a dangling bond on Si, backed by three Si, with Si", "note": "In HSE06 and r²SCAN the H that is given off ends bonded to Si16, and not as a free atom. In r²SCAN another route's start, with the reactants placed otherwise, lies 0.15 eV under this one's, so the barrier from there is that much higher.", "HSE06": 1.33, "HISS": 1.48, "r²SCAN": 1.1, "r²SCAN+rVV10": 0.95, "RPBE": 1.47}, {"member": "25%: a dangling bond on Si, backed by two Ge and one Si, with Si₀.₇₅Ge₀.₂₅", "note": "In HSE06 and r²SCAN the H that is given off ends bonded to Si11, and not as a free atom."}]}, {"quantity": "the reaction energy between the separated reactants and products, in eV", "methods_and_checks": ["Plane-wave PAW DFT, with waves that fade out about a cutoff of 510 eV and end at 561, the one k-point (¼, ¼, ¼) and 0.01 eV of Gaussian smearing. A learned potential proposed each route, and r²SCAN and HSE06 each relaxed its ends and its elastic band, unless a member's note says otherwise. The other hybrids are single points on HSE06's path, and the other functionals on r²SCAN's. Each member has its own lowest route, so the partner atoms can differ, as well as what the series changes. A route has a start and an end. Each is this route's own local minimum, with the reactants or the products side by side, and their lowest form can lie well under it. A site alone was relaxed once from the clean stack's structure, with no search for lower forms. Against 10 measured activation energies of H₂'s reaction with dangling bonds and of the H's loss, with zero-point terms, HSE06 was 0.35 eV off on average (16% of their size). That missed our marks, but beat predicting no change between like cases. The others' mean misses were: HISS 0.36 eV (17%), r²SCAN 0.39 eV (18%). At the Si and Ge of a channel, its barriers counted from H₂ in the gas were on average 0.33 eV too low (21%), and its energies to free an H atom 0.48 eV too high (18%). Some of the measured barriers count from H₂ dissolved in the oxide, which could move that first error by 0.1 eV (6%) either way. Those are all in Si, SiGe, SiC or SiO₂, and no other material's, passivant's or step's energy was checked."], "members": [{"member": "0%: a dangling bond on Si, backed by three Si, with Si", "note": "In HSE06 and r²SCAN the H that is given off ends bonded to Si16, and not as a free atom. In r²SCAN another route's start, with the reactants placed otherwise, lies 0.15 eV under this one's, so the barrier from there is that much higher.", "HSE06": 0.62, "HISS": 0.49, "LC-ωPBE": 0.44, "r²SCAN": 0.51, "r²SCAN+rVV10": 0.42, "RPBE": 0.96}, {"member": "25%: a dangling bond on Si, backed by two Ge and one Si, with Si₀.₇₅Ge₀.₂₅", "note": "In HSE06 and r²SCAN the H that is given off ends bonded to Si11, and not as a free atom.", "HSE06": 0.6, "HISS": 0.46, "LC-ωPBE": 0.4, "r²SCAN": 0.48, "r²SCAN+rVV10": 0.39, "RPBE": 0.96}], "agreement": {"margin": 0.05, "all methods": {"on_each_member's_sign": {"agree": 2, "disagree": 0}, "on_each_pair's_order": {"agree": 0, "disagree": 0, "too_close_to_tell": 1}}, "HISS against HSE06": {"on_each_member's_sign": {"agree": 2, "disagree": 0}, "on_each_pair's_order": {"agree": 0, "disagree": 0, "too_close_to_tell": 1}, "mean_difference": -0.135, "mean_absolute_difference_as_percent_of_the_mean_size": 22.1, "mean_absolute_difference_in_changes_between_members_as_percent_of_their_mean_size": null}, "LC-ωPBE against HSE06": {"on_each_member's_sign": {"agree": 2, "disagree": 0}, "on_each_pair's_order": {"agree": 0, "disagree": 0, "too_close_to_tell": 1}, "mean_difference": -0.19, "mean_absolute_difference_as_percent_of_the_mean_size": 31.1, "mean_absolute_difference_in_changes_between_members_as_percent_of_their_mean_size": null}, "r²SCAN against HSE06": {"on_each_member's_sign": {"agree": 2, "disagree": 0}, "on_each_pair's_order": {"agree": 0, "disagree": 0, "too_close_to_tell": 1}, "mean_difference": -0.115, "mean_absolute_difference_as_percent_of_the_mean_size": 18.9, "mean_absolute_difference_in_changes_between_members_as_percent_of_their_mean_size": null}, "r²SCAN+rVV10 against HSE06": {"on_each_member's_sign": {"agree": 2, "disagree": 0}, "on_each_pair's_order": {"agree": 0, "disagree": 0, "too_close_to_tell": 1}, "mean_difference": -0.205, "mean_absolute_difference_as_percent_of_the_mean_size": 33.6, "mean_absolute_difference_in_changes_between_members_as_percent_of_their_mean_size": null}, "RPBE against HSE06": {"on_each_member's_sign": {"agree": 2, "disagree": 0}, "on_each_pair's_order": {"agree": 0, "disagree": 0, "too_close_to_tell": 1}, "mean_difference": 0.35, "mean_absolute_difference_as_percent_of_the_mean_size": 57.4, "mean_absolute_difference_in_changes_between_members_as_percent_of_their_mean_size": null}}}]}